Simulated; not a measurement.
{"material": "amorphous La₇₈Zr₂₂ oxide", "family": "amorphous high-κ oxides", "design": {"base": "La", "second": "Zr", "second_percent": 22, "third": null, "third_percent": 0, "fourth": null, "fourth_percent": 0, "nitrogen": 0}, "nominal_atomic_percent": {"La": 29.89, "O": 61.69, "Zr": 8.43}, "method": "One cell of this glass, which learned potentials quenched from the melt and DFT then relaxed. One cell's values scatter about the glass's. Springs kept the hot anions from pairing. So fast a quench leaves more disorder than a real glass has, and the composition may really crystallise or unmix. VASP then calculated the cells in r²SCAN+rVV10 at one k-point, without spin. A cell counts as relaxed if no force is over 0.15 eV/Å. A learned potential proposes how the ions follow a strain or a field, and directions in which it slides are pinned. That can leave one cell's modulus a fifth too high. The moduli are Voigt's averages, an upper bound. Neighbours are counted within 1.32 times the cation's usual distance to its three nearest anions, and their means are over the cations. The mean bond length averages each kind of bond's median. The formation energy is from the elements' crystals and molecules, whose runs had their own cutoff and k-meshes, with no correction. The electrons' responses are plain r²SCAN's. The spectrum is of independent electrons on a finer mesh, with the empty bands raised by HSE06's shift. Tauc's line is fitted where α is 30,000 to 200,000 per cm, and no gap is given where it ends well below the cells' lowest transitions. The index is at 633 nm, from ε∞ in a finite field, with that spectrum's dispersion.", "check_against_measurements": {"summary": "Against measurements on dense films and bulk glasses of oxides and oxynitrides, this method's mean error, and its root-mean-square error in a change, were: density 1% low and 5% (45 cases); Young's modulus 18% low and 21% (29 cases); index 1% high and 3% (34 cases); dielectric constant κ 3% low and 37% (76 cases); Tauc gap 13% low and 23% (31 cases, and 1 with no value). Over amorphous materials of all sorts, they were 1% high and 2% for 50 bond lengths, and 1% high and 13% for 53 coordination numbers. No formation energy or thermal conductivity was compared.", "properties": {"density": {"bar": "met", "least_change_taken_as_resolved": "12%"}, "Young's modulus": {"bar": "missed, with an error in a change of 21% (23% among films), against a bar of 11% and 64% for predicting no change", "least_change_taken_as_resolved": "26%"}, "refractive index": {"bar": "missed, with an error in a change of 4.1% among films, against a bar of 3.5% and 19% for predicting no change", "least_change_taken_as_resolved": "7%"}, "dielectric constant κ": {"bar": "missed, with an error in a change of 37% (45% among films), against a bar of 15% and 90% for predicting no change", "least_change_taken_as_resolved": "57%"}, "Tauc gap": {"bar": "missed, with an error in a change of 23%, against a bar of 9% and 39% for predicting no change", "least_change_taken_as_resolved": "26%"}, "mean bond length": {"bar": "missed, with an error in a change of 2.7% among films, against a bar of 2% and 22% for predicting no change", "least_change_taken_as_resolved": "4%"}, "mean coordination number": {"bar": "missed, with an error in a change of 13% (15% among films), against a bar of 10% and 69% for predicting no change", "least_change_taken_as_resolved": "17%"}}}, "known_limit": "In the comparison with measurements, five of nine films with much La or Zr had a calculated κ of 1.6 to 1.8 times the measured one, though two of LaLuO₃ had a third too little. So a rise in κ that comes from adding either may not be real.", "atoms_in_the_cell": {"La": 30, "O": 61, "Zr": 8}, "density_g_per_cm3": 5.95, "youngs_modulus_gpa": 81.716, "mean_coordination": 6.368, "mean_bond_length_angstrom": 2.384, "formation_energy_ev_per_atom": -3.663, "static_dielectric_constant": 24.417, "refractive_index": 2.074, "tauc_gap_ev": 5.0, "bulk_modulus_gpa": 72.592, "shear_modulus_gpa": 31.133, "electronic_dielectric_constant": 4.162, "hse06_gap_between_levels_at_gamma_ev": 4.866, "failures": [], "structure_from_the_learned_potential": {"cubic_cell_side_angstrom": 11.783, "positions_angstrom": {"La": [[1.078, 9.934, 4.896], [9.729, 1.399, 3.847], [6.939, 5.118, 11.165], [3.971, 2.132, 7.227], [4.132, 7.845, 5.399], [6.844, 10.802, 4.559], [0.256, 4.732, 5.936], [9.923, 9.863, 2.089], [9.145, 5.193, 2.325], [0.787, 1.339, 6.006], [4.005, 1.231, 3.944], [3.362, 8.442, 10.756], [5.748, 10.702, 0.969], [6.525, 4.38, 4.913], [4.453, 1.735, 10.555], [4.3, 4.605, 2.019], [10.426, 2.433, 0.339], [1.517, 0.27, 1.276], [6.262, 9.229, 8.152], [9.684, 7.517, 4.892], [1.779, 4.412, 10.869], [0.312, 0.842, 9.455], [6.43, 7.371, 2.588], [6.949, 2.293, 1.664], [0.932, 7.606, 7.935], [9.884, 10.541, 6.842], [0.683, 7.028, 2.09], [8.409, 11.676, 10.448], [1.094, 3.438, 2.95], [3.959, 5.494, 8.067]], "O": [[8.741, 6.598, 0.174], [10.507, 7.663, 9.303], [6.682, 5.237, 1.709], [11.629, 1.652, 2.214], [4.911, 9.187, 3.022], [11.64, 2.823, 7.677], [2.335, 2.805, 5.0], [5.203, 3.571, 0.045], [4.159, 9.904, 9.0], [6.803, 9.996, 10.576], [2.522, 6.544, 9.706], [2.607, 11.182, 3.31], [2.749, 7.814, 1.079], [0.596, 9.662, 2.311], [10.093, 5.6, 7.07], [11.084, 4.914, 0.802], [7.814, 11.381, 8.167], [5.621, 9.595, 5.927], [0.599, 11.256, 7.45], [3.418, 10.488, 0.58], [5.155, 7.287, 7.456], [8.342, 3.26, 3.434], [8.941, 5.172, 9.568], [5.815, 1.211, 5.847], [10.154, 7.627, 2.6], [11.268, 2.842, 4.734], [2.27, 8.149, 3.881], [3.414, 3.521, 9.347], [5.791, 1.655, 8.65], [9.433, 9.56, 11.472], [5.885, 7.475, 0.104], [0.993, 2.208, 11.278], [9.885, 2.003, 9.812], [2.094, 5.987, 6.73], [4.971, 6.062, 3.939], [11.689, 7.631, 11.592], [2.979, 0.103, 6.24], [11.348, 8.605, 6.193], [8.921, 9.679, 4.259], [11.619, 5.565, 3.875], [11.182, 11.599, 4.92], [8.467, 0.43, 5.711], [5.357, 3.125, 3.37], [7.459, 7.443, 9.498], [11.5, 4.77, 9.783], [8.431, 2.981, 7.397], [8.469, 3.669, 0.396], [2.068, 4.99, 1.413], [2.4, 9.011, 6.72], [2.891, 2.13, 2.063], [8.996, 0.794, 1.398], [11.755, 11.216, 11.448], [2.688, 0.705, 9.006], [5.97, 0.312, 2.79], [7.914, 6.235, 4.137], [7.541, 9.253, 1.546], [6.369, 0.828, 11.591], [8.512, 8.366, 7.004], [1.376, 9.407, 9.505], [10.367, 10.717, 9.188], [5.065, 4.048, 6.64]], "Zr": [[9.96, 3.62, 8.551], [7.679, 8.365, 11.382], [11.291, 9.485, 10.537], [10.511, 6.08, 11.014], [2.632, 10.698, 7.921], [7.283, 1.321, 7.216], [9.009, 6.914, 8.277], [3.003, 9.331, 2.361]]}}, "structure_relaxed_by_dft": {"cubic_cell_side_angstrom": 11.79, "positions_angstrom": {"La": [[1.073, 9.945, 4.895], [9.743, 1.402, 3.858], [6.952, 5.123, 11.19], [3.976, 2.163, 7.213], [4.109, 7.822, 5.415], [6.841, 10.798, 4.547], [0.264, 4.751, 5.95], [9.928, 9.871, 2.074], [9.162, 5.199, 2.334], [0.799, 1.355, 6.0], [4.005, 1.219, 3.937], [3.292, 8.488, 10.745], [5.744, 10.704, 0.953], [6.54, 4.362, 4.884], [4.456, 1.736, 10.542], [4.311, 4.646, 2.023], [10.424, 2.42, 0.335], [1.491, 0.268, 1.289], [6.269, 9.218, 8.145], [9.681, 7.529, 4.907], [1.786, 4.406, 10.886], [0.322, 0.838, 9.473], [6.459, 7.379, 2.612], [6.955, 2.292, 1.666], [0.937, 7.616, 7.934], [9.885, 10.548, 6.838], [0.676, 7.043, 2.085], [8.387, 11.67, 10.412], [1.108, 3.445, 2.949], [3.975, 5.503, 8.097]], "O": [[8.771, 6.598, 0.181], [10.525, 7.668, 9.307], [6.721, 5.213, 1.754], [11.63, 1.681, 2.227], [4.917, 9.2, 2.996], [11.654, 2.808, 7.678], [2.371, 2.828, 5.026], [5.165, 3.612, 0.032], [4.155, 9.916, 8.988], [6.788, 9.972, 10.579], [2.518, 6.545, 9.72], [2.593, 11.174, 3.324], [2.774, 7.82, 1.076], [0.588, 9.666, 2.283], [10.153, 5.625, 7.095], [11.094, 4.922, 0.813], [7.801, 11.386, 8.151], [5.64, 9.56, 5.901], [0.6, 11.287, 7.448], [3.397, 10.511, 0.592], [5.133, 7.3, 7.481], [8.36, 3.253, 3.437], [8.96, 5.169, 9.576], [5.809, 1.247, 5.834], [10.14, 7.634, 2.603], [11.299, 2.859, 4.742], [2.27, 8.153, 3.871], [3.391, 3.515, 9.327], [5.789, 1.654, 8.643], [9.422, 9.559, 11.477], [5.933, 7.405, 0.151], [1.01, 2.191, 11.307], [9.895, 1.985, 9.811], [2.134, 6.007, 6.742], [4.976, 6.073, 3.939], [11.697, 7.633, 11.598], [2.995, 0.111, 6.244], [11.36, 8.619, 6.189], [8.917, 9.689, 4.254], [11.619, 5.597, 3.899], [11.197, 11.614, 4.915], [8.461, 0.436, 5.696], [5.342, 3.119, 3.351], [7.465, 7.432, 9.515], [11.511, 4.727, 9.807], [8.436, 2.989, 7.39], [8.482, 3.66, 0.393], [2.07, 5.005, 1.429], [2.391, 9.028, 6.722], [2.861, 2.114, 2.084], [9.001, 0.79, 1.456], [11.728, 11.225, 11.466], [2.693, 0.718, 9.001], [5.968, 0.306, 2.78], [7.932, 6.215, 4.182], [7.525, 9.26, 1.54], [6.382, 0.831, 11.592], [8.539, 8.388, 7.033], [1.363, 9.437, 9.502], [10.362, 10.712, 9.184], [5.148, 4.07, 6.693]], "Zr": [[9.971, 3.61, 8.555], [7.677, 8.351, 11.391], [11.275, 9.489, 10.534], [10.525, 6.074, 11.013], [2.638, 10.722, 7.914], [7.275, 1.337, 7.205], [9.015, 6.908, 8.287], [3.006, 9.335, 2.363]]}}, "run_times": ["melt and quench on the learned potential PET-MAD-S 1.6, 3 runs (99 atoms): 3,971 to 5,597 s each on 4 vCPUs (Intel Xeon).", "r²SCAN+rVV10 relaxation in VASP, 6 runs (99 to 102 atoms): 875 to 1,813 s each on 16 vCPUs (AMD EPYC).", "r²SCAN response to a field in VASP, 4 runs (99 to 102 atoms): 2,465 to 5,806 s each on 16 vCPUs (AMD EPYC, Intel Xeon).", "r²SCAN+rVV10 force constants in VASP, 4 runs (99 to 102 atoms): 1,096 to 2,836 s each on 16 vCPUs (AMD EPYC, Intel Xeon).", "r²SCAN+rVV10 elastic constants in VASP, 6 runs (99 to 102 atoms): 1,874 to 5,155 s each on 16 vCPUs (AMD EPYC, Intel Xeon).", "HSE06 levels in VASP, 4 runs (99 to 102 atoms): 515 to 811 s each on 16 vCPUs (AMD EPYC).", "r²SCAN optical spectrum in VASP, 4 runs (99 to 102 atoms): 1,427 to 2,130 s each on 16 vCPUs (AMD EPYC, Intel Xeon).", "melt and quench on the learned potential PET-MAD-S 1.6 (with VASP's single points, to correct its pressure), 3 runs (102 atoms): 8,254 to 13,406 s each on 4 vCPUs (AMD EPYC)."]}